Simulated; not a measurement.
{"formula": "MnCoAlSi", "space_group": "Pmmm", "property": "electric field gradients and quadrupole couplings", "method": {"name": "r²SCAN", "program": "dft", "known_error": "In our tests on 74 crystals, none a known magnet or with a U, 83 quadrupole couplings lay typically 10% from the measured ones, but small ones can be far off, and in four salts with nearly degenerate d orbitals Fe's Mössbauer splittings were mostly 1.6 to 3 times too large."}, "notes": ["The gradients are for atoms at rest. Vzz is the tensor's principal value of largest size. A coupling is the size of eQVzz/h, for the isotope's tabulated quadrupole moment Q (Stone, IAEA, INDC(NDS)-0833, 2021).", "The gradients are those of the magnetic state, whose order, uneven filling of the orbitals or slight distortion can give a site a gradient or an asymmetry that the structure's symmetry forbids. Where it makes a site's atoms differ, the largest is given. An NQR line leaves out the hyperfine field of that order, which would split it.", "The remaining notes are on the crystal's structure and ground state.", "r²SCAN puts the magnetic metals Cr, Fe and Co too low in energy beside many of their compounds, so one that has been made can seem unstable, most of all where that element is among its competing phases.", "r²SCAN can give a metal moments that are too large, or that the real one lacks, and can choose the wrong order."], "caution": "Some of these results are doubtful; see the notes after them.", "structure": {"cell": {"a": 2.781, "b": 3.967, "c": 4.026}, "sites": [["Mn", "1a", 0, 0, 0], ["Co", "1g", 0, 0.5, 0.5], ["Al", "1d", 0.5, 0, 0.5], ["Si", "1f", 0.5, 0.5, 0]], "relaxed_in": "r²SCAN", "starting_structure": "a calculated one from the Alexandria database"}, "values": {"sites": {"Mn": {"Vzz_1e21_V_per_m2": -0.56, "asymmetry": 0.71, "isotope": "55Mn", "quadrupole_coupling_size_MHz": 4.45, "highest_NQR_line_MHz": 1.24}, "Co": {"Vzz_1e21_V_per_m2": -1.65, "asymmetry": 0.25, "isotope": "59Co", "quadrupole_coupling_size_MHz": 16.8, "highest_NQR_line_MHz": 3.58}, "Al": {"Vzz_1e21_V_per_m2": 1.09, "asymmetry": 0.66, "Vzz_axis": "along b", "isotope": "27Al", "quadrupole_coupling_size_MHz": 3.86, "highest_NQR_line_MHz": 1.08}, "Si": {"Vzz_1e21_V_per_m2": -2.69, "asymmetry": 0.03}}}, "ground_state": {"method": "r²SCAN", "program": "dft", "energy_above_hull_meV_per_atom": 105, "magnetic_order": "ferrimagnetic"}, "notes_on_the_results": {"notes": ["By Löwdin's projections, Al's p orbital along the axis of Vzz holds 0.78 electrons, and the two across it 0.81 each on average. These counts move charge from anions to cations, so they compare only between sites with like neighbours, and to about 0.03 electron. In our tests an imbalance of under 0.2 electron followed the gradient poorly.", "At Mn, Co and Si, a coarser mesh of k-points may change the gradient by up to a quarter, or by 0.04 × 10²¹ V/m² where it is small."]}, "run_times": {"this_property": ["r²SCAN single point with electric field gradients, 2 runs (4 atoms, spin-polarised): 51 s (8,400 k-points) and 1.8 min (22,040 k-points) on 16 vCPUs.", "r²SCAN single point (4 atoms, 4,608 k-points, spin-polarised): 23 s on 16 vCPUs (AMD EPYC).", "Together these used 48 vCPU-minutes."]}}